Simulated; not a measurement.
{"property": "hyperfine couplings of a paramagnetic defect, as ESR and ENDOR would see them", "host": "monoclinic HfO₂", "formula": "HfO2", "defect": "In on a site of Hf next to N on a site of O", "symbol": "In_Hf–N_O", "charge": 1, "spin_S": "1/2", "lies_on": "site 2 of O's 2 kinds (3 Hf at a mean 2.08 Å in the crystal)", "method": "Every coupling is calculated by DFT, and not measured, in the plane-wave PAW program VASP 6.6.1 (a patched build), with the tensors as in Szász, Hornos, Marsman and Gali (Phys. Rev. B 88, 075202). Each is under its method's name: the screened hybrid HSE06; DD-PBE0, an unscreened hybrid with a share of 1/ε∞ = 0.22 of exact exchange (with ε∞ from r²SCAN in our DFT code); the meta-GGA r²SCAN; or the GGA PBEsol. With less exact exchange a trapped carrier tends to spread further. The cell has 144 sites, on r²SCAN's lattice from our DFT code, with the Γ point alone, a cutoff of 400 eV and the PAW files Hf_sv, In_d, N and O. The starting structure and the spin came from an earlier search over sites, shapes and spins, in r²SCAN and HSE06 in our DFT code. HSE06 relaxed it at that spin, aiming at forces under 0.05 eV/Å. Each method was then made self-consistent at that one structure and spin, from HSE06's orbitals. The contact term includes VASP's perturbative term for the core's polarisation at N and O, which VASP finds with a GGA's potential in every method. It leaves out the frozen core's polarisation at Hf and In. No quadrupole coupling is given for Hf, as the field gradient there depends too much on the PAW file or on spin–orbit coupling. The calculation is scalar-relativistic, with no spin–orbit coupling, and so has no g shift and no orbital term. It has no vibrations either. Nuclear spins, moments and abundances are from EasySpin's table, after Stone (IAEA INDC(NDS)-0658 and 0650).", "lab_check": "For nuclei other than transition-metal guests' own, the method passed its check against 73 measured couplings of 45 centres: HSE06's median error in a coupling's size was 7%, with 65 within 30%. DD-PBE0's was 7%, r²SCAN's 10% and PBEsol's 19%. HSE06's median error in 16 measured quadrupole couplings' sizes was 8%, and 58 of 71 centres had the point group of their source's model. Signs weren't checked, and many of the measured values were read from abstracts or from others' tables. Another 8 measured centres have no finished calculation.", "known_error": "In tests in HSE06 on a few centres, the largest coupling of the atom with the most spin changed by up to 7% in a cell twice as large (5 centres, in SiC, AlN, Si₃N₄ and HfO₂), by up to 3% with a higher cutoff and finer grids (9 centres), and by under 1% when relaxed further (10). In the first two of those tests, weaker couplings changed by up to 11% and 6%. All of those were at the Γ point. For five more centres in smaller cells of InGaZnO₄, In₂O₃ and ZnO, three of them at a mean-value point, the higher cutoff and finer grids changed none by over 4%. In narrower gaps the spin reaches further, and the errors are larger: for Se⁺ in Si, in PBEsol, 512 sites on a mesh changed the nearest Si's coupling by about 20%, and a weaker one by over a factor of two. Each PAW file was tested on a few small radicals or free ions, against all-electron X2C in PySCF in the same functional, with the coupling's operator by our own code. Each isotope below has VASP's error in a for the worst test with s-like spin, and for the worst with pure p or d spin, whose a comes from polarisation alone, where there was such a test. Those errors are percentages of the all-electron HSE06 value, and a positive one lies on the side away from zero. With p or d spin, much of r²SCAN's and PBEsol's difference from HSE06 in a is this error in the core's treatment, so b and the atoms' spins compare the functionals more fairly. The field gradients weren't tested in that way. Quadrupole couplings of B, Zn, Ga, Ge and In may be somewhat off. Searching 61 defects again, with three times the random moves, found a lower state at 7 of their 183 stable charges (4%).", "definitions": "Couplings are for H = S·A·I, with the state's whole spin S, and include the sign of the isotope's magnetic moment. The isotropic part a is the contact term. The axial part b is half of the dipolar principal value of largest size, so an axial tensor has a + 2b along its axis and a − b across it. At g = 2, 28.0 MHz splits a line by 1 mT. Vzz is the electric field gradient's principal value of largest size, and η is |Vxx − Vyy|/|Vzz|. In the methods other than HSE06, b and Vzz are from the principal values whose axes lie nearest to HSE06's. An atom's spin is the net spin, in electrons, of all the space that is nearer to it than to any other atom, so a vacancy's is shared among its neighbours. The parts by angular momentum are those within its PAW sphere, which misses much of a diffuse orbital and can take in some of a neighbour's. Places are in Å from the defect's middle. They and the axes are in the Cartesian frame of the primitive cell below. A small v is a vacancy.", "structure_in_HSE06": {"in_words": "One N lies 0.91 Å from a 3-fold site of O, with 1 O at 1.39 Å and 2 Hf at 2.14 to 2.25 Å. One In lies on a 7-fold site of Hf, with 6 O at 2.09 to 2.31 Å. Those two atoms are 3.10 Å apart.", "atoms_as_element_x_y_z_spin": ["N 0.39 0.39 1.45 0.78", "In -0.39 -0.39 -1.45 0.00", "O 0.22 0.83 2.76 0.11", "O 1.39 -1.34 -0.93 0.00", "O 0.77 1.27 -2.02 0.00", "O -1.08 -1.82 -2.84 0.00", "Hf -0.96 2.03 1.21 0.00", "O -1.84 0.85 -0.33 0.00", "Hf 2.22 -0.79 0.89 -0.01", "O -1.48 -1.88 -0.14 0.00", "O -1.57 0.78 -3.06 0.00", "O 0.88 2.93 1.53 0.03", "O 2.84 0.75 2.23 0.01", "O 0.93 -2.25 1.55 0.03", "O -2.32 0.77 2.28 0.00"]}, "spin_on_all_atoms_by_element": {"HSE06": {"Hf": 0.01, "In": 0.0, "N": 0.79, "O": 0.21}, "DD-PBE0": {"Hf": 0.01, "In": 0.0, "N": 0.78, "O": 0.21}, "r²SCAN": {"Hf": 0.01, "In": 0.0, "N": 0.77, "O": 0.23}, "PBEsol": {"Hf": 0.02, "In": 0.0, "N": 0.7, "O": 0.28}}, "isotopes": {"¹⁴N": {"I": "1", "γ/2π_MHz/T": 3.078, "Q_barn": 0.02044, "natural_abundance_percent": 99.632, "tests_on_radicals": {"with s-like spin": {"all_electron_a_in_HSE06_MHz": 127, "VASP's_error_percent": {"HSE06": 2, "r²SCAN": 13, "PBEsol": 5}}, "with pure p spin": {"all_electron_a_in_HSE06_MHz": 26.2, "VASP's_error_percent": {"HSE06": 6, "r²SCAN": 67, "PBEsol": 22}}, "VASP's_error_in_b_in_HSE06_percent": 3}}, "¹¹⁵In": {"I": "9/2", "γ/2π_MHz/T": 9.386, "Q_barn": 0.77, "natural_abundance_percent": 95.71, "tests_on_radicals": {"with s-like spin": {"all_electron_a_in_HSE06_MHz": 3007, "VASP's_error_percent": {"HSE06": -3, "r²SCAN": 0, "PBEsol": 1}}, "with pure p spin": {"all_electron_a_in_HSE06_MHz": -489, "VASP's_error_percent": {"HSE06": -3, "r²SCAN": 2, "PBEsol": -2}}, "VASP's_error_in_b_in_HSE06_percent": 0}}, "¹⁷O": {"I": "5/2", "γ/2π_MHz/T": -5.774, "Q_barn": -0.0256, "natural_abundance_percent": 0.038, "tests_on_radicals": {"with s-like spin": {"all_electron_a_in_HSE06_MHz": -275, "VASP's_error_percent": {"HSE06": 3, "r²SCAN": 15, "PBEsol": 6}}, "with pure p spin": {"all_electron_a_in_HSE06_MHz": -58.8, "VASP's_error_percent": {"HSE06": 5, "r²SCAN": 69, "PBEsol": 19}}, "VASP's_error_in_b_in_HSE06_percent": 2}}, "¹⁷⁷Hf": {"I": "7/2", "γ/2π_MHz/T": 1.728, "Q_barn": 3.37, "natural_abundance_percent": 18.6, "tests_on_radicals": {"with pure d spin": "none", "with s-like spin": {"all_electron_a_in_HSE06_MHz": 511, "VASP's_error_percent": {"HSE06": 10, "r²SCAN": 10, "PBEsol": 12}}, "VASP's_error_in_b_in_HSE06_percent": -7}}}, "about_the_shells": "No symmetry was imposed on the runs. The approximate point group has those of the crystal's operations that keep the nearby atoms within 0.07 Å (0.2 Å in a flexible network, if its bonds match), and the main spins and their couplings within 15%, in HSE06 or on a mesh if one was run. Spins and tensors are averaged over it, since the supercell and its k-point often have less symmetry than the defect. Where they split like nuclei by more than that, the group found is too low. A shell is the nuclei of one element that lie about as far from the defect's middle and whose principal values match within about 5% of the largest, by symmetry or by chance. Its values are their mean, and its place, neighbours and axis are those of one of them. Only the defect's own atoms, those with the most spin and the most strongly coupled are given, and none that lies nearly as close to the defect's image in the next cell. The values are for one frozen structure, whose spin can be gathered on fewer atoms than ESR finds. A real centre that hops or tunnels between like distortions shows their average, and one on another of the host's sites may differ.", "approximate_point_group": "C1", "shells": [{"nucleus": "¹⁴N", "count": 1, "role": "the defect's own and the one with the most spin in HSE06", "place_Å": "0.39 0.39 1.45", "neighbours": "1 O at 1.39 Å and 2 Hf at 2.14 to 2.25 Å", "spin_on_each_atom": {"HSE06": 0.785, "DD-PBE0": 0.778, "r²SCAN": 0.767, "PBEsol": 0.704}, "spin_in_its_sphere_in_HSE06": {"s": 0.022, "p": 0.525}, "isotropic_a_MHz": {"HSE06": 33.2, "DD-PBE0": 31.6, "r²SCAN": 58.2, "PBEsol": 21.6}, "core's_part_of_a_in_HSE06_MHz": -40.4, "axial_b_MHz": {"HSE06": 40.5, "DD-PBE0": 40.2, "r²SCAN": 40.6, "PBEsol": 35.9}, "principal_values_in_HSE06_MHz": [114, -8.47, -6.12], "axis_of_b_in_HSE06": "0.62 0.77 -0.15", "quadrupole_coupling_eQVzz/h_MHz": {"HSE06": -7.14, "DD-PBE0": -7.12, "r²SCAN": -7.13, "PBEsol": -6.62}, "η_in_HSE06": 0.52}, {"nucleus": "¹¹⁵In", "count": 1, "role": "the defect's own", "place_Å": "-0.39 -0.39 -1.45", "from_the_nearest_atom_with_the_most_spin_Å": 3.1, "neighbours": "6 O at 2.09 to 2.31 Å", "spin_on_each_atom": {"HSE06": 0.0, "DD-PBE0": 0.0, "r²SCAN": 0.0, "PBEsol": 0.0}, "isotropic_a_MHz": {"HSE06": 1.51, "DD-PBE0": 1.47, "r²SCAN": 3.92, "PBEsol": 0.84}, "axial_b_MHz": {"HSE06": 0.45, "DD-PBE0": 0.45, "r²SCAN": 0.47, "PBEsol": 0.43}, "principal_values_in_HSE06_MHz": [2.41, 1.15, 0.98], "axis_of_b_in_HSE06": "0.31 0.20 0.93", "quadrupole_coupling_eQVzz/h_MHz": {"HSE06": 187, "DD-PBE0": 186, "r²SCAN": 179, "PBEsol": 180}, "η_in_HSE06": 0.38}, {"nucleus": "¹⁷O", "count": 1, "place_Å": "0.22 0.83 2.76", "from_the_nearest_atom_with_the_most_spin_Å": 1.39, "neighbours": "1 N at 1.39 Å and 3 Hf at 2.24 to 2.29 Å", "spin_on_each_atom": {"HSE06": 0.112, "DD-PBE0": 0.113, "r²SCAN": 0.114, "PBEsol": 0.127}, "spin_in_its_sphere_in_HSE06": {"s": 0.002, "p": 0.081}, "isotropic_a_MHz": {"HSE06": -12.7, "DD-PBE0": -11.9, "r²SCAN": -23.4, "PBEsol": -6.5}, "core's_part_of_a_in_HSE06_MHz": 15.1, "axial_b_MHz": {"HSE06": -21.1, "DD-PBE0": -21.3, "r²SCAN": -20.6, "PBEsol": -22.1}, "principal_values_in_HSE06_MHz": [-54.9, 10.3, 6.59], "axis_of_b_in_HSE06": "0.57 0.81 -0.15", "quadrupole_coupling_eQVzz/h_MHz": {"HSE06": -11.6, "DD-PBE0": -11.5, "r²SCAN": -11.6, "PBEsol": -10.6}, "η_in_HSE06": 0.49}, {"nucleus": "¹⁷⁷Hf", "count": 1, "place_Å": "1.76 2.32 3.40", "from_the_nearest_atom_with_the_most_spin_Å": 3.08, "neighbours": "7 O at 2.03 to 2.24 Å", "spin_on_each_atom": {"HSE06": 0.01, "DD-PBE0": 0.01, "r²SCAN": 0.01, "PBEsol": 0.012}, "spin_in_its_sphere_in_HSE06": {"s": 0.001, "p": 0.001, "d": 0.007}, "isotropic_a_MHz": {"HSE06": 25.3, "DD-PBE0": 25.7, "r²SCAN": 26.2, "PBEsol": 27.8}, "axial_b_MHz": {"HSE06": 2.6, "DD-PBE0": 2.66, "r²SCAN": 2.55, "PBEsol": 3.08}, "principal_values_in_HSE06_MHz": [30.5, 22.9, 22.5], "axis_of_b_in_HSE06": "0.68 0.69 0.25"}, {"nucleus": "¹⁷⁷Hf", "count": 1, "place_Å": "-1.31 -0.39 3.90", "from_the_nearest_atom_with_the_most_spin_Å": 3.08, "neighbours": "7 O at 2.05 to 2.27 Å", "spin_on_each_atom": {"HSE06": 0.005, "DD-PBE0": 0.005, "r²SCAN": 0.006, "PBEsol": 0.007}, "spin_in_its_sphere_in_HSE06": {"p": 0.001, "d": 0.004}, "isotropic_a_MHz": {"HSE06": 16.5, "DD-PBE0": 16.8, "r²SCAN": 17.6, "PBEsol": 19.1}, "axial_b_MHz": {"HSE06": 1.49, "DD-PBE0": 1.54, "r²SCAN": 1.45, "PBEsol": 1.84}, "principal_values_in_HSE06_MHz": [19.4, 15.0, 14.9], "axis_of_b_in_HSE06": "0.57 0.69 -0.45"}, {"nucleus": "¹⁷O", "count": 1, "place_Å": "0.93 -2.25 1.55", "from_the_nearest_atom_with_the_most_spin_Å": 2.7, "neighbours": "3 Hf at 2.05 to 2.11 Å", "spin_on_each_atom": {"HSE06": 0.027, "DD-PBE0": 0.028, "r²SCAN": 0.032, "PBEsol": 0.041}, "spin_in_its_sphere_in_HSE06": {"s": 0.001, "p": 0.024}, "isotropic_a_MHz": {"HSE06": -9.32, "DD-PBE0": -9.17, "r²SCAN": -11.1, "PBEsol": -8.51}, "core's_part_of_a_in_HSE06_MHz": 3.88, "axial_b_MHz": {"HSE06": -4.93, "DD-PBE0": -5.05, "r²SCAN": -5.7, "PBEsol": -6.59}, "principal_values_in_HSE06_MHz": [-19.2, -4.43, -4.36], "axis_of_b_in_HSE06": "-0.41 0.91 0.07", "quadrupole_coupling_eQVzz/h_MHz": {"HSE06": -0.97, "DD-PBE0": -0.94, "r²SCAN": -0.82, "PBEsol": -0.77}, "η_in_HSE06": 0.61}, {"nucleus": "¹⁷⁷Hf", "count": 1, "place_Å": "2.22 -0.79 0.89", "from_the_nearest_atom_with_the_most_spin_Å": 2.25, "neighbours": "6 O at 2.05 to 2.24 Å and 1 N at 2.25 Å", "spin_on_each_atom": {"HSE06": -0.005, "DD-PBE0": -0.005, "r²SCAN": -0.006, "PBEsol": -0.003}, "spin_in_its_sphere_in_HSE06": {"p": -0.001, "d": -0.006}, "isotropic_a_MHz": {"HSE06": -16.5, "DD-PBE0": -16.0, "r²SCAN": -18.9, "PBEsol": -13.8}, "axial_b_MHz": {"HSE06": -0.84, "DD-PBE0": -0.82, "r²SCAN": -0.92, "PBEsol": -0.65}, "principal_values_in_HSE06_MHz": [-18.1, -15.9, -15.3], "axis_of_b_in_HSE06": "0.88 -0.26 -0.40"}, {"nucleus": "¹⁷O", "count": 1, "place_Å": "0.88 2.93 1.53", "from_the_nearest_atom_with_the_most_spin_Å": 2.59, "neighbours": "3 Hf at 2.07 to 2.16 Å", "spin_on_each_atom": {"HSE06": 0.033, "DD-PBE0": 0.034, "r²SCAN": 0.038, "PBEsol": 0.047}, "spin_in_its_sphere_in_HSE06": {"s": 0.001, "p": 0.027}, "isotropic_a_MHz": {"HSE06": -6.6, "DD-PBE0": -6.38, "r²SCAN": -9.04, "PBEsol": -5.18}, "core's_part_of_a_in_HSE06_MHz": 4.44, "axial_b_MHz": {"HSE06": -5.52, "DD-PBE0": -5.63, "r²SCAN": -6.24, "PBEsol": -7.07}, "principal_values_in_HSE06_MHz": [-17.6, -1.28, -0.87], "axis_of_b_in_HSE06": "-0.26 0.84 0.49", "quadrupole_coupling_eQVzz/h_MHz": {"HSE06": 0.82, "DD-PBE0": 0.78, "r²SCAN": 0.66, "PBEsol": 0.61}, "η_in_HSE06": 0.89}], "agreement_between_methods": {"about": "Each is against HSE06. The overlap is 1 − Σ|s − s′|/Σ(|s| + |s′|) over all atoms, and is 1 where their spins are the same. The counts and the mean are over the shells above that have a principal value of 5 MHz or more in HSE06, and the mean is of the changes' sizes, in the principal value whose axis lies nearest to that of HSE06's largest. DD-PBE0 has nearly HSE06's share of exact exchange in this host, so their agreement is little test.", "DD-PBE0": {"overlap_of_the_atoms'_spins": 0.99, "shells_with_the_same_sign_of_a": "7 of 7", "same_strongest_shell": true, "mean_change_in_the_largest_principal_value_percent": 1}, "r²SCAN": {"overlap_of_the_atoms'_spins": 0.98, "shells_with_the_same_sign_of_a": "7 of 7", "same_strongest_shell": true, "mean_change_in_the_largest_principal_value_percent": 14}, "PBEsol": {"overlap_of_the_atoms'_spins": 0.92, "shells_with_the_same_sign_of_a": "7 of 7", "same_strongest_shell": true, "mean_change_in_the_largest_principal_value_percent": 13}}, "host_crystal": {"space_group": "P2_1/c", "primitive_cell_Å": ["5.1136 0.0000 -0.0068", "0.0000 5.1816 0.0000", "-0.8647 0.0000 5.2237"], "supercell_matrix": [[-1, 2, -1], [1, 2, 1], [2, -1, -1]], "nearest_image_Å": 12.4}, "run_times": ["a rough start in PBEsol or PBEsol+U, an HSE06 relaxation, and the couplings in HSE06 and then in the three other methods, in VASP (144 atoms): 6,955 s on 16 vCPUs (Intel Xeon)."]}